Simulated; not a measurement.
{"formula": "AlH5", "space_group": "P2/m", "property": "Bader charges", "method": {"name": "r²SCAN+rVV10, with Bader's analysis of the density", "program": "our DFT code", "known_error": "In our tests on over 100 crystals, our DFT code's and VASP's mean charges of an element differed by 0.01 e in the median, and by about 0.3 e at most, in perchlorates, where our DFT code's match a calculation with all the electrons."}, "notes": ["Sites are numbered by element in the order of the structure's list, and are given only where an element's atoms differ by 0.05 e or more.", "A Bader charge is not an oxidation state: in a salt it's usually smaller, and in an alloy it also counts how the atoms share the space.", "Our own script averages the atoms' charges, and gives any maximum of the density on a bond between two like atoms of a non-metal or metalloid to those atoms.", "The remaining notes are on the crystal's structure and ground state.", "The gap in r²SCAN+rVV10 is typically 20 to 30% too narrow, by our tests."], "structure": {"cell": {"a": 2.612, "b": 3.386, "c": 6.322, "beta": 91.63}, "sites": [["Al", "1a", 0, 0, 0], ["H", "1b", 0, 0.5, 0], ["H", "2m", 0.4875, 0, 0.8176], ["H", "2n", 0.1075, 0.5, 0.5399]], "relaxed_in": "r²SCAN+rVV10", "starting_structure": "a calculated one from the Alexandria database"}, "values": {"mean_charges_e": {"Al": 2.39, "H": -0.48}, "charges_of_unlike_sites_e": {"H1": -0.79, "H2": -0.8, "H3": 0.0}, "mean_basin_volumes_Å3": {"Al": 4.5, "H": 10.2}}, "ground_state": {"method": "r²SCAN+rVV10", "program": "our DFT code", "energy_above_hull_meV_per_atom": 35, "magnetic_order": "none"}, "run_times": {"this_property": ["Our DFT code, r²SCAN+rVV10 single point with Bader charges (6 atoms, 648 k-points): 23 s on 4 vCPUs (Intel Xeon)."]}}